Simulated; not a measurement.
{"formula": "Sm(NH2SO3)3·H2O", "space_group": "P-1", "property": "surface energy and band edges", "of": {"face": "(0 0 1)", "termination": "O (out of SO), with half a plane of O at 0.55 Å, H at 0.90 Å, S (out of SO) at 1.03 Å and N2HO at 1.86 Å beneath it as cut"}, "method": {"name": "r²SCAN+rVV10 on a slab, with HSE06 for the band edges that are marked so", "program": "our DFT code", "known_error": "In our tests on ten faces, ionisation energies were on average 0.4 eV off in HSE06 and 0.8 in r²SCAN, and up to 1.1 and 1.7 too low (MgO), and seven faces' affinities 0.3 and 0.4 eV off on average, and up to 0.9 and 1.2; the surface energy is untested."}, "notes": ["The band edges are the crystal's own, and leave out the face's states in the gap.", "Layers, chains or molecules can stay where the learned potential left them, with forces under the limit, so the outer atoms' moves are unsure.", "The cut isn't flat, but goes round some atoms.", "The band edges leave out the 4f levels of Sm, which may really lie in the gap and set the ionisation energy or the affinity.", "The slab is bare and stoichiometric. A learned potential (PET-OMat) chose its cut and starting positions, from which r²SCAN+rVV10 relaxed it, with its middle held. A reconstruction may have been missed.", "The remaining notes are on the crystal's structure and ground state.", "Sm is calculated as trivalent, with its 4f electrons held in the core, so their moment and levels are left out. Its PAW file is pslibrary's, regenerated with an added f projector that was set by agreement with VASP.", "Sm's empty 4f level may really lie below the conduction band, and narrow the gap.", "The gap in r²SCAN+rVV10 is usually too narrow, unless a real 4f level lies inside it."], "caution": "Some of these results are doubtful; see the notes after them.", "values": {"surface_energy_J_per_m2": 0.45, "ionisation_energy_eV": 8.64, "electron_affinity_eV": 2.82, "ionisation_energy_hse06_eV": 9.48, "electron_affinity_hse06_eV": 2.41, "gap_at_face_eV": 4.92, "filled_surface_states_above_valence_top_eV": 0.9, "tensile_surface_stress_averaged_over_directions_N_per_m": -0.2, "outer_atoms_move_out_from_slab_middle_A": {"O": 0.25}}, "structure": {"cell": {"a": 6.694, "b": 9.29, "c": 9.234, "alpha": 69, "beta": 83.77, "gamma": 75.35}, "sites": [["Sm", "2i", 0.1335, 0.0864, 0.1869], ["N", "2i", 0.1293, 0.5725, 0.2351], ["N", "2i", 0.3221, 0.2597, 0.6481], ["N", "2i", 0.436, 0.7272, 0.6557], ["H", "2i", 0.0251, 0.377, 0.7738], ["H", "2i", 0.1849, 0.4122, 0.1543], ["H", "2i", 0.1713, 0.5518, 0.3455], ["H", "2i", 0.3353, 0.3623, 0.0244], ["H", "2i", 0.3686, 0.2495, 0.5421], ["H", "2i", 0.4151, 0.3139, 0.6807], ["H", "2i", 0.421, 0.8112, 0.7056], ["H", "2i", 0.4599, 0.6173, 0.7397], ["S", "2i", 0.2287, 0.758, 0.5576], ["S", "2i", 0.2594, 0.6959, 0.111], ["S", "2i", 0.3006, 0.0938, 0.7812], ["O", "2i", 0.0427, 0.7644, 0.6584], ["O", "2i", 0.1732, 0.7318, 0.96], ["O", "2i", 0.1539, 0.0385, 0.7199], ["O", "2i", 0.2254, 0.9136, 0.4382], ["O", "2i", 0.2333, 0.8383, 0.1507], ["O", "2i", 0.2211, 0.1407, 0.9158], ["O", "2i", 0.2314, 0.3313, 0.1046], ["O", "2i", 0.2655, 0.6271, 0.5014], ["O", "2i", 0.4734, 0.6056, 0.1274], ["O", "2i", 0.505, 0.0273, 0.1852]], "relaxed_in": "r²SCAN+rVV10", "starting_structure": "a calculated one from the Materials Project", "slab": {"atoms": 150, "thickness_A": 25.9, "surface_cell": {"a": 6.69, "b": 9.29, "gamma": 75.4}}}, "ground_state": {"method": "r²SCAN+rVV10", "program": "our DFT code", "energy_above_hull_meV_per_atom": 73, "magnetic_order_without_4f_moments": "none"}, "notes_on_the_results": {"notes": ["The surface stress isn't converged with thickness: a thinner slab gives 0.1 N/m.", "The cut breaks 3.3 Sm–O (2.34 Å) bonds per nm², besides 3.3 H···N (2.11 Å) and 3.3 H···O (2.03 Å) hydrogen bonds, for the two new faces together."]}, "run_times": {"this_property": ["The learned potential PET-OMat, first guess at the structure, which DFT may not use (50 atoms): 33 s on 4 vCPUs (AMD EPYC).", "The learned potential PET-OMat, screening and relaxations of candidate slabs, 4 runs: from 4.0 min (at most 128 atoms, 1 face) to 20 min (at most 128 atoms, 8 faces) on 16 vCPUs (AMD EPYC), summing to 40 min.", "Our DFT code, r²SCAN+rVV10 relaxation in a fixed cell, 6 runs (cell with vacuum): from 47 s (100 atoms, 4 k-points, 10 steps) to 1.9 min (150 atoms, 4 k-points, 10 steps) on 16 vCPUs, summing to 7.6 min.", "Our DFT code, r²SCAN+rVV10 single point, 12 runs: from 13 s (50 atoms, 3×3×3 k-mesh) to 71 s (150 atoms, 9 k-points, cell with vacuum) on 16 vCPUs (Intel Xeon), summing to 7.2 min.", "Our DFT code, r²SCAN+rVV10 single point with band energies, 5 runs: from 10 s (50 atoms, 12 k-points, bands at 1 k-point) to 2.1 min (150 atoms, 9 k-points, bands at 17 k-points, cell with vacuum) on 16 vCPUs (Intel Xeon), summing to 6.4 min.", "Our DFT code, HSE06 single point with band energies (50 atoms, 12 k-points, bands at 1 k-point): 3.9 min on 16 vCPUs (AMD EPYC).", "Our DFT code, HSE06 single point, 2 runs (100 atoms, 4 k-points, cell with vacuum): 2.1 h each on 16 vCPUs (Intel Xeon).", "Our DFT code, HSE06 single point (100 atoms, 4 k-points, cell with vacuum): 11 min on 32 vCPUs (AMD EPYC).", "Together these used 91 vCPU-hours.", "These runs were for 3 cuts of its faces together."]}}